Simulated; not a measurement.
{"formula": "Ge3Sb2O9", "space_group": "P6_3/m", "property": "refractive index and optical absorption", "method": {"name": "r²SCAN+rVV10 by independent particles, moved to HSE06's gap, without excitons, local fields, phonons or spin–orbit coupling", "program": "dft", "known_error": "In our tests on 54 crystals with direct gaps over 1.2 eV, it missed the refractive index measured below the gap by 3% on average, while Abbe numbers were about a quarter too high, and absorption near the edge was often only half the measured."}, "notes": ["Local fields would lower the index and the absorption most for light polarised perpendicular to its layers. In our tests on four layered semiconductors, that index less the one within the layers was 0.2 to 0.6 too high, so a large birefringence may be half the real one, and a small one many times too small or of the wrong sign. If p, d or f levels of Sb form a band edge, spin–orbit coupling mixes them, which can brighten a weak or forbidden transition, though not one that parity forbids, and can shrink the spread between polarisations.", "Coordinates of k are in the reciprocal axes of the conventional cell.", "The remaining notes are on the crystal's structure and ground state.", "The gap in r²SCAN+rVV10 is typically 20 to 30% too narrow, by our tests."], "structure": {"cell": {"a": 7.061, "c": 9.54}, "sites": [["Ge", "6h", 0.0815, 0.29, 0.25], ["Sb", "4f", "1/3", "2/3", 0.5184], ["O", "6h", 0.2649, 0.1917, 0.25], ["O", "12i", 0.0976, 0.433, 0.0985]], "relaxed_in": "r²SCAN+rVV10", "starting_structure": "a measured one from the Crystallography Open Database"}, "values": {"refractive_index_at_long_wavelengths": 1.86, "electronic_permittivity": 3.47, "refractive_index_at_589_nm": 1.9, "refractive_index_at_589_nm_by_polarisation": {"across c": 1.92, "along c": 1.86}, "birefringence_at_long_wavelengths": 0.05, "birefringence_at_589_nm": 0.056, "abbe_number": 33, "onset_of_direct_absorption_at_1_per_μm_eV": 5.18, "onset_above_band_gap_eV": 0.71, "onset_of_direct_absorption_at_10_per_μm_eV": 5.47, "direct_absorption_at_589_nm_per_μm": 0, "efficiency_of_an_ideal_solar_cell_0.5_μm_thick_by_direct_absorption_percent": 0.0}, "ground_state": {"method": "r²SCAN+rVV10", "program": "dft", "energy_above_hull_meV_per_atom": 54, "magnetic_order": "none"}, "notes_on_the_results": {"notes": ["Every transition is moved up by 0.88 eV, which makes the least direct gap 4.81 eV, as in HSE06. The band gap in HSE06 is 4.47 eV, and without phonons nothing is absorbed between the two.", "The transition across r²SCAN+rVV10's least direct gap, at a point near k = (0.13, 0.27, 0), is weak: its Kane energy 2|p|²/m is 0.04 eV, as a mean over polarisations (0.00 across c and 0.11 along c). The first transition at that point whose mean Kane energy is 1 eV or more lies 0.98 eV higher.", "Direct absorption that is under 1 per μm, but can still matter in a thick piece, begins at the least direct gap of 4.81 eV.", "Some polarisation reaches 1 per μm at 4.83 eV, and at 5.37 eV all of them do, a spread of 0.53 eV. By axis, it is first reached at 5.37 eV across c and 4.83 eV along c. In between, the strongest absorption falls back to 1.3 per μm, at 5.00 eV.", "Up to 12 eV, the mean ε₂, smoothed, has peaks of 4.4 at 7.0 eV, 3.1 at 9.8 eV, 2.8 at 10.9 eV and 2.9 at 11.8 eV.", "The onsets share the error of HSE06's gap. In our tests on crystals other than halides to which it gave 4 to 6 eV, HSE06 missed 14 measured band gaps by 0.4 eV on average, nearly always too narrow, and 28 edges of absorption by as much, either way."]}, "run_times": {"this_property": ["HSE06 single point with band energies (28 atoms, 18 k-points, bands at 1 k-point): 31 s on 16 vCPUs (AMD EPYC).", "r²SCAN+rVV10 single point with independent-particle optics, 2 runs (28 atoms, 48 k-points): 30 s (1 k-point for the optics, 50 empty bands) and 15 min (87 empty bands) on 4 vCPUs (AMD EPYC).", "Together these used 70 vCPU-minutes."]}}